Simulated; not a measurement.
{"formula": "Mn4GaC2", "space_group": "Cmcm", "property": "magnetic ground state among collinear orders", "method": {"name": "r²SCAN", "program": "dft", "known_error": "On metals of V to Ni other than oxides and halides in our tests, it told rightly whether a magnet has a net moment or is an antiferromagnet in 82 of 96, made strong magnets' net moments 14% too large on average, and gave moments to 13 of 22 that have no magnetic order. Its competing phases and elements may have used any of our builds. Put on one zero, their energies agreed within 0.13 meV per atom in nine of ten, but about one magnetic run in fifty ended in another state."}, "notes": ["The moments are spins alone, and a site's is that within a sphere whose radius is about 0.4 of its atom's shortest bond.", "A label such as Mn1 counts that element's sites, in the structure's order.", "Moments that are too large can reverse the polarisation's sign, as they do in iron.", "In our tests r²SCAN made most magnetic metals' net moments too large, a few by over half. A weak moment can be several times too large, and even a large one may not be real."], "caution": "Some of these results are doubtful; see the notes after them.", "values": {"magnetic_order": "ferromagnetic", "kind_of_order_is_decided_in_this_method": true, "net_moment_μB_per_formula_unit": 9.95, "magnetisation_T": 1.52, "site_moments_μB": {"Mn1": 2.99, "Mn2": 2.75, "Mn3": 2.06, "Ga": -0.13, "C": -0.27}, "spin_polarisation_at_fermi_level_percent": -5, "list_of_orders": [{"order": "parallel spins", "energy_meV_per_magnetic_atom": 0}, {"order": "spins opposed in all of the Mn3–Mn3 pairs at 2.53 Å, none of the Mn2–Mn3 pairs at 2.71 Å and none of the Mn1–Mn3 pairs at 2.75 Å", "energy_meV_per_magnetic_atom": 53}, {"order": "spins opposed in all of the Mn3–Mn3 pairs at 2.53 Å, all of the Mn2–Mn3 pairs at 2.71 Å and all of the Mn1–Mn3 pairs at 2.75 Å", "energy_meV_per_magnetic_atom": 56}]}, "structure": {"cell": {"a": 2.986, "b": 9.963, "c": 10.263}, "sites": [["Mn", "4a", 0, 0, 0], ["Mn", "4c", 0, 0.409, 0.25], ["Mn", "8f", 0, 0.256, 0.5994], ["Ga", "4c", 0, 0.1114, 0.25], ["C", "8f", 0, 0.3636, 0.0606]], "relaxed_in": "r²SCAN", "starting_structure": "a calculated one from the Alexandria database"}, "ground_state": {"method": "r²SCAN", "program": "dft", "energy_above_hull_meV_per_atom": 51}, "notes_on_the_results": {"notes": ["By their coarse meshes of k-points, the list's energies can be several meV off.", "The polarisation is averaged over about 0.1 eV, and is negative since it favours the minority spin.", "This is the lowest state found from 19 collinear starts. The list's distances and energies, per Mn, are from rougher runs with fewer k-points, on the structure relaxed from parallel spins. With the two compared states relaxed and with the full k-points, the best other state (spins opposed in all of the Mn3–Mn3 pairs at 2.53 Å, all of Mn2–Mn3 at 2.71 Å and none of Mn1–Mn3 at 2.75 Å) lies 49 meV per Mn higher. The list leaves out further states, from +66 up.", "The best other state, which lay at +78 meV per Mn in the rougher runs, has relaxed into a structure that differs from the ground state's by a strain of up to 2.4% and shifts of up to 0.04 Å. A start with parallel spins that is relaxed from there reaches no clearly lower form."]}}